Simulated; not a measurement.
{"formula": "CoPd8", "space_group": "I4/mmm", "property": "electric field gradients and quadrupole couplings", "method": {"name": "r²SCAN", "program": "our DFT code", "known_error": "In our tests on 74 crystals, none a known magnet or with a U, 83 quadrupole couplings lay typically 10% from the measured ones, but small ones can be far off, and in four salts with nearly degenerate d orbitals Fe's Mössbauer splittings were mostly 1.6 to 3 times too large."}, "notes": ["The gradients are for atoms at rest. Vzz is the tensor's principal value of largest size. A coupling is the size of eQVzz/h, for the isotope's tabulated quadrupole moment Q (Stone, IAEA, INDC(NDS)-0833, 2021). A site's number counts its element's sites in the structure's order.", "The gradients are those of the magnetic state, whose order, uneven filling of the orbitals or slight distortion can give a site a gradient or an asymmetry that the structure's symmetry forbids. Where it makes a site's atoms differ, the largest is given. An NQR line leaves out the hyperfine field of that order, which would split it.", "The remaining notes are on the crystal's structure and ground state.", "r²SCAN can give a metal moments that are too large, or that the real one lacks, and can choose the wrong order."], "caution": "Some of these results are doubtful; see the notes after them.", "values": {"sites": {"Co": {"Vzz_1e21_V_per_m2": 0.27, "asymmetry": 0.0, "Vzz_axis": "along c", "isotope": "59Co", "quadrupole_coupling_size_MHz": 2.76, "highest_NQR_line_MHz": 0.592}, "Pd1": {"Vzz_1e21_V_per_m2": 0.37, "asymmetry": 0.83, "isotope": "105Pd", "quadrupole_coupling_size_MHz": 5.88, "highest_NQR_line_MHz": 1.6}, "Pd2": {"Vzz_1e21_V_per_m2": 0.5, "asymmetry": 0.96, "isotope": "105Pd", "quadrupole_coupling_size_MHz": 7.92, "highest_NQR_line_MHz": 2.11}}}, "structure": {"cell": {"a": 8.248, "c": 3.873}, "sites": [["Co", "2a", 0, 0, 0], ["Pd", "8h", 0.3368, 0.3368, 0], ["Pd", "8i", 0.3296, 0, 0]], "relaxed_in": "r²SCAN", "starting_structure": "a calculated one from the Open Quantum Materials Database"}, "ground_state": {"method": "r²SCAN", "program": "our DFT code", "energy_above_hull_meV_per_atom": 0, "magnetic_order": "ferromagnetic"}, "notes_on_the_results": {"notes": ["At Co, a coarser mesh of k-points changes the gradient by 7%.", "By Löwdin's projections, Co's d orbitals hold 7.49 electrons, and dxy + dx²−y² − (dxz + dyz)/2 − dz² is +0.02, with z along the axis of Vzz. These counts move charge from anions to cations, so they compare only between sites with like neighbours, and to about 0.03 electron. A positive imbalance makes Vzz more positive, but uneven p orbitals, which aren't counted, often outweigh it.", "The gradient at Pd1 and Pd2 is what is left of large parts that cancel. In our repeats of gradients over 0.3 × 10²¹ V/m² that passed our other checks, our DFT code's and VASP's sizes differed by over a quarter at 3 of 36 sites of Pd and 12 of 55 of Pt.", "At Pd1 and Pd2, a coarser mesh of k-points may change the gradient by up to a quarter, or by 0.04 × 10²¹ V/m² where it is small.", "Where the asymmetry is near 1, Vzz's sign and axis say little."]}, "run_times": {"this_property": ["Our DFT code, r²SCAN single point with electric field gradients, 2 runs (9 atoms, spin-polarised): 62 s (1,536 k-points) and 96 s (3,000 k-points) on 16 vCPUs (AMD EPYC).", "Our DFT code, r²SCAN single point (9 atoms, 648 k-points, spin-polarised): 1.9 min on 4 vCPUs (AMD EPYC).", "Together these used 50 vCPU-minutes."]}}